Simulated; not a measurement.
{"formula": "Cs2Tb6N2Te7", "space_group": "C2/m", "property": "band gap", "method": {"name": "HSE06, without phonons or spin–orbit coupling, but for the values that name the coupling", "program": "our DFT code", "known_error": "In our tests on six semiconductors with 4f electrons in the core, HSE06's gap was narrower than the measured one, mostly an edge of absorption, by 0.35 eV on average and by up to 0.6."}, "notes": ["HSE06's band edges were sought on its k-mesh, at points where the ground state's bands lie at or near their edges, and where its own levels pointed to a narrower gap. So a place that symmetry doesn't fix is usually taken from those bands, and is only rough.", "Real 4f levels can lie within the gap, and absorb light below it.", "Coordinates of k are in the reciprocal axes of the conventional cell.", "The remaining notes are on the crystal's structure and ground state.", "Tb is calculated as trivalent, with its 4f electrons held in the core, so their moment and levels are left out. Its PAW file is pslibrary's, regenerated with an added f projector that was set by agreement with VASP.", "The ground state's values with spin–orbit coupling are our DFT code's without it, plus the changes that VASP finds in r²SCAN, since our DFT code can't add it with our PAW files that hold 4f electrons in the core."], "caution": "The crystal's structure or ground state is in some doubt; see the notes after the results.", "values": {"band_gap_eV": 1.38, "gap_type": "indirect", "valence_top_at": "Γ", "conduction_bottom_at": "zone-boundary point k = (1, 0, 0)", "least_direct_gap_eV": 1.5, "least_direct_gap_at": "near k = (0.5, 0, 0)", "band_gap_with_spin_orbit_eV": 1.23, "least_direct_gap_with_spin_orbit_eV": 1.36}, "structure": {"cell": {"a": 23.922, "b": 4.199, "c": 11.375, "beta": 103.63}, "sites": [["Cs", "4i", 0.0658, 0, 0.6979], ["Tb", "4i", 0.1649, 0, 0.3902], ["Tb", "4i", 0.2155, 0, 0.1298], ["Tb", "4i", 0.4094, 0, 0.863], ["N", "4i", 0.1373, 0, 0.1945], ["Te", "2a", 0, 0, 0], ["Te", "4i", 0.2402, 0, 0.6621], ["Te", "4i", 0.3362, 0, 0.0585], ["Te", "4i", 0.4245, 0, 0.5944]], "relaxed_in": "r²SCAN+rVV10", "starting_structure": "a calculated one from the Materials Project"}, "ground_state": {"method": "r²SCAN+rVV10", "program": "our DFT code", "energy_above_hull_meV_per_atom": 0, "band_gap_eV": 1.03, "band_gap_with_spin_orbit_eV": 0.89, "magnetic_order_without_4f_moments": "none"}, "notes_on_the_results": {"notes": ["At their nearest, the two edges' k-points lie 0.27 Å⁻¹ apart.", "The gap with spin–orbit coupling is HSE06's, less the 0.15 eV that the coupling takes from the gap in VASP's r²SCAN on this structure. That is only an estimate, and may be too wide, since VASP's band edges weren't searched for. The least direct gap with it is estimated in the same way. The coupling can't be added in our DFT code, since our PAW files with 4f electrons in the core are only scalar-relativistic.", "The remaining notes are on the crystal's structure and ground state.", "The ground state's band edges weren't searched for again with spin–orbit coupling, so its gap with that may be too wide."]}, "run_times": {"this_property": ["Our DFT code, HSE06 single point with band energies (17 atoms, 36 k-points, bands at 3 k-points): 4.0 min on 32 vCPUs (AMD EPYC)."]}}